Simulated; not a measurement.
{"formula": "SnGe2Se3", "space_group": "P2_1/m", "property": "orbital make-up of the electronic states", "method": {"name": "r²SCAN+rVV10, with Löwdin's projections of the states", "program": "our DFT code", "known_error": "In our tests on 61 crystals, our DFT code and VASP agreed within 0.05 eV on a centre and 1 point on a share nine times in ten, but another choice of orbitals often changes a share by 10 to 60% of itself, and typically moves a centre by 0.1 eV, or by 0.3 for an early metal's d and 0.7 for a metal's p."}, "notes": ["Our DFT code projects the states on free atoms' orbitals, made orthogonal by Löwdin's method, and our own script averages over energy, so counts and shares are approximate.", "A shell's centre is the mean energy of the middle 80% of its filled states, over all its element's atoms, and its marks are the means around their 10% and 90% points. Its count includes its share of the bonds, so a formally empty shell has one too.", "Energies are from the valence-band top, and states are counted down to −17 eV. A shell may have gaps between its marks, so its centre is a mean and needn't be a level. Weight in a distant band can pull a mark far out, and the centre too.", "The shares of the highest filled and the lowest empty state are means over any states that are degenerate with them. Those within 0.3 eV can differ, since a flatter band nearby can outweigh that state.", "The rest of the states lies in shells that aren't named, such as most elements' outer s, or in no orbital, as between the atoms.", "These states are calculated without spin–orbit coupling, which would split Se 4p and Sn 5p."], "caution": "The crystal's structure or ground state is in some doubt; see the notes after the results.", "structure": {"cell": {"a": 6, "b": 3.886, "c": 13.131, "beta": 96.93}, "sites": [["Sn", "2e", 0.015, 0.25, 0.2469], ["Ge", "2e", 0.5082, 0.25, 0.9146], ["Ge", "2e", 0.8414, 0.25, 0.5768], ["Se", "2e", 0.0838, 0.25, 0.8946], ["Se", "2e", 0.2548, 0.25, 0.5499], ["Se", "2e", 0.4578, 0.25, 0.2115]], "relaxed_in": "r²SCAN+rVV10", "starting_structure": "a calculated one from the Alexandria database"}, "values": {"filled_shells": {"Sn 5s": {"electrons_per_atom": 1.7, "centre_eV": -6.53, "lower_mark_eV": -10.7, "upper_mark_eV": -1.4}, "Sn 5p": {"electrons_per_atom": 2.0, "centre_eV": null, "lower_mark_eV": null, "upper_mark_eV": -1.5}, "Ge 4s": {"electrons_per_atom": 1.7, "centre_eV": -7.6, "lower_mark_eV": -11.9, "upper_mark_eV": -1.6}, "Ge 4p": {"electrons_per_atom": 2.1, "centre_eV": null, "lower_mark_eV": null, "upper_mark_eV": -1.6}, "Se 4p": {"electrons_per_atom": 4.4, "centre_eV": -3.31, "lower_mark_eV": -7.0, "upper_mark_eV": -1.3}}, "shares_within_0.3_eV_of_the_valence_band_top_percent": {"Se 4p": 51, "Ge 4s": 18, "Sn 5s": 15, "Ge 4p": 8, "Sn 5p": 5, "the rest": 3}, "shares_within_0.3_eV_of_the_conduction_band_bottom_percent": {"Ge 4p": 35, "Se 4p": 21, "Ge 4s": 13, "Sn 5p": 12, "Sn 5s": 9, "the rest": 11}, "shares_of_the_highest_filled_state_percent": {"Se 4p": 50, "Ge 4s": 25, "Sn 5s": 14, "Ge 4p": 5, "Sn 5p": 3, "the rest": 2}, "shares_of_the_lowest_empty_state_percent": {"Ge 4p": 37, "Se 4p": 16, "Sn 5p": 13, "Ge 4s": 12, "Sn 5s": 9, "the rest": 12}}, "ground_state": {"method": "r²SCAN+rVV10", "program": "our DFT code", "energy_above_hull_meV_per_atom": 43, "magnetic_order": "none"}, "notes_on_the_results": {"notes": ["Part of Sn 5p lies far down, among the s bands, which pull its lower mark down to −12.8 eV, and can pull its centre too, which comes out at −4.54 eV, so neither is given as a value.", "Part of Ge 4p lies far down, among the s bands, which pull its lower mark down to −12.3 eV, and can pull its centre too, which comes out at −4.43 eV, so neither is given as a value.", "The remaining notes are on the crystal's structure and ground state.", "In r²SCAN+rVV10, a gap as narrow as this crystal's is often half the real one, or less."]}, "run_times": {"this_property": ["Our DFT code, r²SCAN+rVV10 single point with density of states (12 atoms, 120 k-points, 700-point k-mesh for the density of states): 40 s on 16 vCPUs (AMD EPYC)."]}}